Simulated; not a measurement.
{"formula": "BeAl6O10", "space_group": "P2_1/c", "property": "relaxed structure and ground state", "method": {"name": "RPBE", "program": "dft", "in_general": "The crystal is relaxed with density functional theory in a plane-wave PAW code, using RPBE, a GGA functional, with spin. DFT starts from a learned potential's guess (PET-MAD or PET-OMat) where that lies near the starting structure, and from the starting structure too where the guess goes far. A few collinear magnetic orders are tried wherever a moment survives, and the relaxation keeps the starting symmetry unless such an order lowers it. All this is at 0 K, for perfectly ordered crystals, without zero-point energy, spin–orbit coupling, a Hubbard U or long-range dispersion forces."}, "values": {"volume_Å3_per_atom": 9.14, "density_g_per_cm3": 3.54, "formation_energy_eV_per_atom": -2.766, "band_gap_eV": 5.09, "least_direct_gap_eV": 5.1, "magnetic_order": "none"}, "structure": {"cell": {"a": 9.082, "b": 14.074, "c": 9.722, "beta": 90.02}, "sites": [["Be", "4e", 0.1568, 0.1446, 0.1253], ["Be", "4e", 0.3432, 0.6458, 0.3721], ["Al", "4e", 0.0594, 0.15, 0.458], ["Al", "4e", 0.1224, 0.6405, 0.5452], ["Al", "4e", 0.1285, 0.5416, 0.2794], ["Al", "4e", 0.1292, 0.7485, 0.2952], ["Al", "4e", 0.1406, 0.5417, 0.8074], ["Al", "4e", 0.1454, 0.1553, 0.7894], ["Al", "4e", 0.3535, 0.655, 0.0384], ["Al", "4e", 0.3653, 0.0394, 0.0298], ["Al", "4e", 0.3656, 0.0426, 0.5584], ["Al", "4e", 0.371, 0.2482, 0.0463], ["Al", "4e", 0.3775, 0.1407, 0.2949], ["Al", "4e", 0.4428, 0.6491, 0.7045], ["O", "4e", 0.0002, 0.0594, 0.8505], ["O", "4e", 0.0039, 0.7429, 0.6321], ["O", "4e", 0.0093, 0.0505, 0.362], ["O", "4e", 0.0088, 0.6557, 0.8706], ["O", "4e", 0.0184, 0.6464, 0.3775], ["O", "4e", 0.2413, 0.6488, 0.711], ["O", "4e", 0.2439, 0.0553, 0.7091], ["O", "4e", 0.2458, 0.1497, 0.971], ["O", "4e", 0.2444, 0.2378, 0.2054], ["O", "4e", 0.2482, 0.5562, 0.4467], ["O", "4e", 0.2496, 0.0542, 0.1993], ["O", "4e", 0.2524, 0.6512, 0.2188], ["O", "4e", 0.2549, 0.7383, 0.4542], ["O", "4e", 0.2592, 0.552, 0.9606], ["O", "4e", 0.2607, 0.1502, 0.4609], ["O", "4e", 0.4816, 0.1489, 0.1294], ["O", "4e", 0.4916, 0.1531, 0.6219], ["O", "4e", 0.4929, 0.5502, 0.6073], ["O", "4e", 0.4963, 0.2432, 0.384], ["O", "4e", 0.497, 0.5598, 0.104]], "relaxed_in": "RPBE", "starting_structure": "a measured one from the Crystallography Open Database", "before_relaxation": {"space_group": "P2_1/c", "cell": {"a": 8.924, "b": 13.812, "c": 9.548, "beta": 90.03}, "sites": [["Be", "4e", 0.1557, 0.1441, 0.1254], ["Be", "4e", 0.3444, 0.645, 0.3722], ["Al", "4e", 0.0586, 0.1494, 0.4588], ["Al", "4e", 0.1229, 0.6407, 0.5451], ["Al", "4e", 0.1289, 0.5412, 0.2797], ["Al", "4e", 0.1301, 0.7484, 0.2944], ["Al", "4e", 0.1405, 0.542, 0.8074], ["Al", "4e", 0.1456, 0.1559, 0.7904], ["Al", "4e", 0.3535, 0.6554, 0.0389], ["Al", "4e", 0.3653, 0.0397, 0.0301], ["Al", "4e", 0.3657, 0.0426, 0.5586], ["Al", "4e", 0.3702, 0.2484, 0.0456], ["Al", "4e", 0.3768, 0.1405, 0.2951], ["Al", "4e", 0.4433, 0.6489, 0.7055], ["O", "4e", 0.0005, 0.059, 0.852], ["O", "4e", 0.0046, 0.7432, 0.6312], ["O", "4e", 0.008, 0.0497, 0.3624], ["O", "4e", 0.0087, 0.6556, 0.8692], ["O", "4e", 0.02, 0.6464, 0.3767], ["O", "4e", 0.2416, 0.6487, 0.7108], ["O", "4e", 0.245, 0.0557, 0.7097], ["O", "4e", 0.2454, 0.1501, 0.9704], ["O", "4e", 0.2447, 0.2379, 0.206], ["O", "4e", 0.2482, 0.5555, 0.4472], ["O", "4e", 0.2492, 0.0535, 0.1999], ["O", "4e", 0.2531, 0.651, 0.2179], ["O", "4e", 0.2548, 0.7387, 0.4546], ["O", "4e", 0.259, 0.552, 0.961], ["O", "4e", 0.2604, 0.1498, 0.461], ["O", "4e", 0.4797, 0.1485, 0.1285], ["O", "4e", 0.4919, 0.1533, 0.6204], ["O", "4e", 0.4936, 0.5497, 0.608], ["O", "4e", 0.4957, 0.2431, 0.3832], ["O", "4e", 0.4972, 0.5592, 0.1052]]}}, "measured": ["The calculation began from the structure of COD 1531069 (Alimpiev et al., Journal of Crystal Growth, 2002)."], "notes_on_the_results": {"notes": ["Relaxed BeAl₆O₁₀: space group P2_1/c, 136 atoms in the primitive cell, 9.14 Å³ per atom, 3.54 g/cm³", "Neighbours: Be1 and Be2 have 4 O at 1.59 to 1.73 Å [BeO₄ tetrahedron, angles 97 to 122°]. Al1 and Al12 have 4 O at 1.74 to 1.83 Å [AlO₄ tetrahedron, angles 106 to 117°]. Al2, Al3, Al4, Al8, Al10 and Al11 have 6 O at 1.85 to 2.10 Å [AlO₆ octahedron, uneven bonds, angles 79 to 104°]. Al5, Al6, Al7 and Al9 have 6 O at 1.84 to 2.10 Å [AlO₆ octahedron, uneven bonds, angles 76 to 105°]. O1, O2, O4, O17, O19 and O20 have 4 Al at 1.78 to 2.10 Å. O3 and O18 have 3 Al at 1.74 to 1.87 Å. O5, O8, O9, O10, O11, O12, O13 and O16 have 1 Be at 1.59 to 1.73 Å and 3 Al at 1.87 to 2.10 Å. O6 and O15 have 4 Al at 1.83 to 2.02 Å. O7 and O14 have 3 Al at 1.84 to 1.90 Å. The shortest Be–Al distance is 2.53 Å and Al–Al 2.75 Å.", "Formation energy: −2.766 eV per atom, from hcp Be (space group P6_3/mmc), fcc Al (space group Fm-3m) and O₂ molecules.", "Magnetism: no moments survive from a start with parallel spins.", "Band gap (RPBE): 5.09 eV, indirect, from a point near k = (0.17, 0, 0.33) to Γ. At their nearest, the two edges' k-points lie 0.24 Å⁻¹ apart. The least direct gap is 5.10 eV, at Γ. Here k is in the reciprocal axes of the conventional cell."]}, "run_times": {"this_calculation": ["The learned potential PET-MAD, first guess at the structure, which DFT may not use (136 atoms): 37 s on 4 vCPUs (AMD EPYC).", "RPBE single point, 2 runs (136 atoms): 29 s (8 k-points, spin-polarised) and 56 s (36 k-points) on 16 vCPUs.", "RPBE relaxation (136 atoms, 8 k-points, 6 steps): 31 s on 16 vCPUs (Intel Xeon).", "RPBE single point with band energies, 2 runs (136 atoms, 8 k-points): 37 s (bands at 21 k-points) and 69 s (bands at 35 k-points) on 16 vCPUs.", "Together these used 62 vCPU-minutes."]}}